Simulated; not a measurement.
{"formula": "Hf2PdP2", "space_group": "P6_3/mmc", "property": "optical response and colour of a metal", "method": {"name": "r²SCAN", "program": "dft", "known_error": "In our tests on 21 metals, its reflectance near 633 nm missed the measured one by 4 percentage points in the median, but by 19 to 28 in copper, TiN and AuAl₂, and in an earlier test by 38 in VN."}, "notes": ["The spectrum is that of independent particles, without local fields or spin–orbit coupling. The free electrons' damping isn't calculated, but taken as 0.1 eV. The transitions between bands are smeared by 0.1 eV, and their lifetimes, which would smooth peaks and dips, are left out.", "A reflectance is a flat surface's at normal incidence, and the colour is that of its mirror reflection in daylight. They and ε are means over polarisations. The film is free-standing and has that mean ε, and the sunlight is AM1.5G. The sphere is far smaller than the wavelength, and a value for a range is a mean over photon energy.", "The lowest plasmon is taken as the first energy at which ε₁ rises through zero with an ε₂ under 2, or under 5 if that zero is sharp. The strongest peak of energy loss can lie far higher. Over 8 eV ε₁ often grazes zero, so the plasmon can be many eV wide, and another zero could have counted. Its energy hasn't been tested against measurement."], "structure": {"cell": {"a": 3.91, "c": 12.788}, "sites": [["Hf", "4f", "1/3", "2/3", 0.6036], ["Pd", "2b", 0, 0, 0.25], ["P", "2a", 0, 0, 0], ["P", "2c", "1/3", "2/3", 0.25]], "relaxed_in": "r²SCAN", "starting_structure": "a calculated one from the Alexandria database"}, "values": {"unscreened_plasma_energy_of_free_electrons_eV": 2.79, "least_unscreened_plasma_energy_over_polarisations_eV": 2.68, "polarisation_of_plasmon_and_onset": "none, as they are those of the mean ε", "lowest_plasmon_eV": 19.29, "interband_onset_eV": null, "reflectance_percent": {"450 nm": 49, "550 nm": 49, "633 nm": 51, "650 nm": 51}, "permittivity_at_633_nm": {"ε1": 3.7, "ε2": 20}, "interband_ε2": {"0.5 eV": 44, "0.75 eV": 37, "1 eV": 33, "1.25 eV": 30, "1.5 eV": 27, "2 eV": 19, "3 eV": 14, "5 eV": 8.7}, "colour_CIELAB": {"L*": 76, "a*": 0, "b*": 1, "C*": 1}, "sunlight_absorbed_by_an_opaque_piece_percent": 46, "daylight_through_a_10_nm_film_percent": 24, "width_of_hyperbolic_range_eV": 0.0, "absorption_of_a_small_sphere_in_water_um2_per_um3": {"400 to 700 nm": 14, "700 to 1350 nm": 4.7}, "mean_interband_ε2_from_800_to_2500_nm": 33}, "ground_state": {"method": "r²SCAN", "program": "dft", "energy_above_hull_meV_per_atom": 112, "magnetic_order": "none"}, "notes_on_the_results": {"notes": ["The free electrons' plasma energy is 2.79 eV (2.8 across c and 2.7 along c). The mean ε₁ first rises through zero at 0.40 eV, but with an ε₂ of 57 that is too damped to count as a plasmon. The lowest zero that is sharp, or has little loss, is the plasmon at 19.29 eV.", "The mean ε₂ of the transitions between bands is already over 1 at 0.3 eV, the lowest energy that is looked at, so no onset is given. A clear window, in which it stays under 1 just above the plasmon, is looked for only where the plasmon lies under 5 eV.", "At 633 nm, depending on the polarisation, it reflects 50% across c and 52% along c, a contrast of 2 points.", "The absorption of a small sphere of it in water has no strong, clear peak between 0.5 and 5 eV, but rises to 48 μm² per μm³ by 5 eV. The sphere's plasmon needs ε₁ near −3.5 and a small ε₂.", "From 2.43 eV to 3.43 eV, ε₁ is negative for one polarisation and positive for another, and that is the widest of several such stretches. But to count as hyperbolic it has to be larger in size than ε₂ in both, and no such range is 0.05 eV wide. Within that stretch it comes nearest at 3.06 eV, where ε is 2.6 + 14i across c and −2.3 + 13i along c."]}, "run_times": {"this_property": ["r²SCAN single point with independent-particle optics (10 atoms, 484 k-points, 162 bands, k·p interpolation between the k-points): 3.8 min on 4 vCPUs (Intel Xeon)."]}}